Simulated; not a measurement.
{"property": "adsorption energy beyond DFT", "adsorbate": "Cl", "adsorbate_name": "chlorine atom", "adsorbate_formula": "Cl", "surface": "bare Ir(111)", "series": ["Adsorption of single atoms on bare Ir(111), changing the element", "Adsorption of Cl on the close-packed faces of bare metals, changing the metal"], "definition": "The energy of the slab with one adsorbate, less those of the relaxed clean slab and the free adsorbate, so that a negative one means binding. It has no zero-point, thermal or spin–orbit term.", "slab": "The slab was cut from the bulk crystal, with 4 atomic layers. The lowest 2 are held at the bulk's places. Its cell has 64 Ir, and one adsorbate on one side, which is 0.98 per nm².", "structures": "A value beyond DFT is from single points on r²SCAN+rVV10's lattice and structures, and not at its own minimum. The structure with the adsorbate is the lowest found in which it stays whole, from poses that learned potentials proposed. It is bonded to 3 Ir of the surface, in a hollow with no atom of the next layer beneath it.", "methods": {"RPA": "Exact exchange and the RPA's correlation on PBEsol's orbitals, with PAW, cutoffs of 570 eV for the orbitals and 200 eV for the response, and the DFT code's own corrections for that cutoff and for the mesh. It takes the whole slab, without spin, in a cell 22 Å high, with a shifted 2×2 mesh, and the free adsorbate in a box, spin-polarised, with 1 unpaired electron. The slab has Fermi–Dirac smearing of 0.1 eV.", "the functionals": "Plane-wave PAW DFT, with a dipole correction and Gaussian smearing of 0.2 eV, extrapolated to none. r²SCAN+rVV10 relaxed the slabs at a cutoff of 570 eV with a shifted 2×2 mesh, and their energies are single points with a shifted 3×3 mesh. rev-vdW-DF2, vdW-DF2 and RPBE each relaxed the lowest structure and its references again, with no search of its own (so a looser form may be lower in it) and with the slab scaled to its own lattice, at 510 eV (570 for vdW-DF2). The free adsorbate is in a box, at Γ with 0.01 eV of smearing. The DFT code's cutoffs are the middle of a smooth edge, and its single points have its search for lower electronic states. The slab's runs have no spin, and that with the adsorbate was tested for a magnetic state."}, "known_errors": {"beyond DFT": "This sort of face and adsorbate is unchecked against measurements. Against 14 measured energies of H, O, I, CH₃, CO and NO on late transition metals, RPA erred by 0.12 eV (6%) on average, which met our marks; r²SCAN+rVV10 erred by 0.54 eV (27%) in the same cases. In tests of convergence alone, a finer mesh or a higher response cutoff moved the RPA by 0.01 eV (1%) on average.", "the functionals": "Against 21 measured energies of atoms, CH₃, CO and NO on late transition metals, most at a higher coverage than ours, r²SCAN+rVV10 failed our check. It missed them by 0.55 eV on average (23% of their mean), always binding too strongly, and changes between like cases by 0.14 eV (38%). The other methods' errors in the energies were 20% in rev-vdW-DF2, 8% in vdW-DF2 and 8% in RPBE. For CO and NO alone r²SCAN+rVV10's error was 51%, and it put CO on another site on 4 of 5 metals where it is measured on top. None of those adsorbates had Cl. Against the RPA on its own structures, on Cu, Ru, Mo and TiN, r²SCAN+rVV10 bound molecules more strongly by 0.42 eV on average (44%, in 38 cases), and atoms and radicals by 0.45 eV (12%, in 17). rev-vdW-DF2 did so by 21% and 13%. In 70 random cases, two searches that were at least as thorough as this one differed by over 0.05 eV in five (by up to 1.2 eV, or about 50%), and in a sixth only one of them found a minimum with the molecule whole. So a lower structure is missed in a few per cent or more. In 25 cases, 1.3 to 2 times the area moved the energy by 0.02 eV on average (1%), and 0.19 at most. On ten metallic faces two more held layers moved CO's and O's energies by 0.06 eV on average (2%), and by 0.13 at most. "}, "adsorption_energy_eV": {"RPA": -2.67, "r²SCAN+rVV10": -3.26, "rev-vdW-DF2": -3.14, "vdW-DF2": -2.55, "RPBE": -2.57}, "agreement": "All the methods agree on the sign.", "structure": {"about": "In Å, from the slab's nearest atom, with z along the outward normal.", "cell_ang": [[10.844, 0.0, 0.0], [-5.422, 9.391, 0.0], [0.0, 0.0, 24.0]], "adsorbate": ["Cl 0.00 1.61 1.88"], "nearest_atoms_of_the_slab": ["Ir 0.00 0.00 0.00", "Ir 1.40 2.42 0.00", "Ir -1.40 2.43 0.00", "Ir -2.75 0.03 -0.03", "Ir 2.74 0.03 -0.03", "Ir 0.00 4.78 -0.03", "Ir 1.35 0.83 -2.20", "Ir -1.36 0.83 -2.20", "Ir 0.00 3.18 -2.20", "Ir -1.36 -2.31 -0.03"]}, "run_times": ["the RPA on PBEsol's orbitals, in the DFT code, 2 runs (64 to 65 atoms): 151 to 178 s each on one H200.", "the RPA on PBEsol's orbitals, for the free adsorbate, in the DFT code (1 atoms): 16 s on one H200."]}